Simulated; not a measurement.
{"film": "amorphous In–Zn oxide (In:Zn = 1:1)", "defect": "one added H", "method": "Plane-wave PAW DFT in VASP 6.6.1, with the potentials In_d, Ga_d_GW, Zn, O and H, at 450 eV, in a periodic amorphous cell of about 72 metal atoms, made self-consistent at the one k-point (¼, ¼, ¼). Each run begins with a rough one in PBEsol, which in a charged cell gives a BRMIX warning, as it starts from neutral atoms. Every run is a single point at a structure that r²SCAN relaxed in our DFT code, in a cell that a learned potential had quenched. A defect's structure is a minimum from a search about one site. It needn't be the lowest there, nor its charge the stable one. The cell has one defect for about 100 O, and a uniform background cancels any charge. Its O are matched to the perfect film's by the least movement, which also names any vacant site, and a distance from the defect is from the nearest of that site and its H. The O K edge is the absorption of X-rays by one O's 1s electron, in the dipole approximation, as the mean of three polarisations. The cell is made self-consistent, without spin, with a whole 1s electron or half of one taken from that O and from the cell, in the meta-GGA r²SCAN or LAK. With that density held, the empty levels are found at four special k-points. A line's energy is its level, plus the cost in total energy of the whole hole in the same functional, plus one constant for each method, which puts crystalline ZnO's highest peak at 537.6 eV, the median of seven published spectra, which span 1.1 eV. Lines are Gaussians, 1 eV wide at half height, and there are no vibrations or excitations of a second electron. Everything is for 528 to 548 eV. The edge is where the cross-section first reaches 0.25 Mb, the mean energy is weighted by it, and a peak is a maximum that stands out by 3% of the highest. An initial-state shift is the depth of r²SCAN's 1s level with no hole, less the mean in the perfect cell. For that, the levels of the half of the atoms that lie furthest from the defect are aligned with the perfect cell's. The O is the hydroxyl's, or at a vacancy the one within 4 Å whose level the vacancy changes most, up or down. It's compared with the O at the same site of the perfect film. A film's spectrum would be the mean over all its O. The initial-state shifts aren't corrected for the charged defect's periodic images or background. In, Ga and Zn count as bonded to O within 2.65, 2.35 and 2.5 Å, and to H within 2.45, 2.2 and 2.25, and H to O within 1.3.", "film's_making": "The film is modelled by 7 cubic, periodic and stoichiometric cells of 162 atoms, with no surface and no hydrogen of their own. A learned potential cooled each from a melt, at 10 K/ps from 1,900 to 700 K, at no pressure. 5 more of this film's cells were dropped for beginning to crystallise. r²SCAN relaxed the cells to zero pressure, though a cube keeps a shear stress of about 1 GPa, and aged them: it put a vacancy (neutral, and +2) or a proton at each O, or a hydride beside each metal atom, relaxed, undid that and relaxed again, and kept any form that was over 0.04 eV lower with no O–O or metal–metal bond. A wider search can still find lower ones. A sputtered or ALD film isn't made so, and its structure may differ.", "known_errors": "At three sites in r²SCAN with a whole hole, a 3×3×3 mesh in place of the four k-points changed the cross-section by 1% on average, and moved the edge and peaks by at most 0.1 eV, though a faint peak can come or go. No larger cell was tried, and no second code has repeated a spectrum.", "lab_check": "Six measured peaks of crystalline β-Ga₂O₃, In₂O₃ and Mg(OH)₂ were compared with our nearest ones. On the scale that we had fixed beforehand, from the highest peaks of ZnO and MgO, r²SCAN's with a whole hole were 1.0 eV off on average, or 30% of the peaks' spacing, which misses our bar of 15%. That matched different peaks of MgO, so after seeing the spectra we set the scale here on ZnO alone. On it the miss is 0.5 eV (15%) with a whole hole in either functional, which is no fresh test. Half a hole does as well on the oxides, but gives no separate first peak in the hydroxide. The heights weren't checked, and we found no measured spectrum of a film like these or of a defect.", "series": "O K edges: added H atoms in amorphous In–Zn oxide (In:Zn = 1:1)", "cell": {"name": "cell 5, site 97", "atoms_with_no_defect": "In36 Zn36 O90", "side_Å": 12.79, "film's_density_g/cm³": 6.32}, "charge": "+1", "hydrogen_is": "a hydroxyl", "atoms_within_4_Å_of_the_defect_or_described_below,_by_their_numbers_in_this_cell,_xyz_in_Å": "H 162: 0.00 0.00 0.00; O 97: 0.78 0.60 -0.08; O 122: -1.31 -1.05 -0.26; Zn 47: -0.10 1.06 -1.96; O 135: -1.37 1.20 1.68; In 23: -1.26 -1.07 1.97; In 18: 2.32 -1.00 0.82; In 11: 0.32 2.44 1.11; O 161: 0.84 -2.14 1.70; In 19: -2.80 0.70 -0.29; In 21: -0.10 -2.30 -1.79; O 81: 2.05 -1.87 -1.11; O 88: 0.37 -0.55 -3.05; O 128: -0.94 3.02 -0.50; O 141: -2.07 0.94 -2.34; O 106: -3.36 -0.61 1.43; O 123: 3.56 0.61 0.95; Zn 44: 2.33 2.50 -1.67; O 149: 3.23 0.85 -2.03; In 1: -3.17 -2.29 -0.01; O 131: 2.13 3.29 0.07; O 134: 0.73 2.62 -2.84; O 84: 1.71 2.19 2.78; O 78: -1.98 -3.06 1.61", "O": "atom 97", "is": "a hydroxyl's O", "neighbours_(and_how_many_O_each_metal_has)": "Zn at 2.13 Å (4 O), In at 2.24 Å (6 O), In at 2.40 Å (5 O); H at 0.990 Å", "from_the_defect_Å": 0.99, "in_the_perfect_film": "Zn at 1.96 Å (4 O), In at 2.09 Å (4 O), In at 2.14 Å (6 O), Zn at 2.22 Å (5 O)", "moved_from_there_Å": 0.38, "initial-state_shift_in_r²SCAN_eV": 0.65, "of_which_the_change_from_the_perfect_film_eV": 0.79, "absorption_in_the_perfect_film": {"cross-section_in_Mb_at_every_0.5_eV_from_528_eV": {"r²SCAN, whole hole": "0.00 0.00 0.00 0.00 0.01 0.04 0.14 0.28 0.40 0.45 0.49 0.55 0.66 0.78 0.91 0.92 0.90 0.93 0.90 0.83 0.84 0.84 0.78 0.67 0.62 0.61 0.53 0.40 0.30 0.26 0.25 0.26 0.28 0.29 0.31 0.33 0.34 0.33 0.31 0.29 0.28", "r²SCAN, half a hole": "0.00 0.00 0.00 0.01 0.04 0.10 0.22 0.34 0.42 0.44 0.46 0.48 0.57 0.81 0.98 0.92 0.93 1.04 1.03 1.02 1.08 1.08 0.97 0.86 0.87 0.89 0.72 0.50 0.38 0.34 0.32 0.32 0.33 0.34 0.38 0.41 0.40 0.37 0.33 0.31 0.32", "LAK, whole hole": "0.00 0.00 0.00 0.00 0.02 0.06 0.16 0.29 0.39 0.43 0.46 0.55 0.67 0.76 0.87 0.89 0.90 0.90 0.85 0.81 0.82 0.81 0.74 0.65 0.59 0.58 0.51 0.39 0.30 0.25 0.25 0.26 0.27 0.29 0.31 0.33 0.34 0.34 0.31 0.28 0.27"}, "peaks_in_eV_(and_Mb)": {"r²SCAN, whole hole": "535.2 (0.93), 536.6 (0.93), 545.9 (0.34)", "r²SCAN, half a hole": "535.0 (0.98), 536.7 (1.05), 538.2 (1.09), 540.3 (0.90), 545.6 (0.41)", "LAK, whole hole": "536.3 (0.90), 546.1 (0.35)"}, "edge_eV": {"r²SCAN, whole hole": 531.4, "r²SCAN, half a hole": 531.13, "LAK, whole hole": 531.34}, "mean_energy_eV": {"r²SCAN, whole hole": 538.33, "r²SCAN, half a hole": 538.54, "LAK, whole hole": 538.32}}, "absorption_with_the_defect": {"cross-section_in_Mb_at_every_0.5_eV_from_528_eV": {"r²SCAN, whole hole": "0.00 0.00 0.00 0.00 0.00 0.00 0.00 0.01 0.04 0.11 0.23 0.39 0.56 0.78 0.90 0.84 0.83 0.84 0.84 0.87 1.06 1.18 1.19 1.24 1.07 0.77 0.63 0.58 0.53 0.46 0.36 0.32 0.31 0.28 0.28 0.29 0.30 0.30 0.30 0.28 0.26", "r²SCAN, half a hole": "0.00 0.00 0.00 0.00 0.00 0.00 0.01 0.03 0.08 0.15 0.26 0.36 0.47 0.60 0.76 0.88 0.90 0.79 0.67 0.72 0.89 0.94 1.01 1.26 1.39 1.28 1.16 1.03 0.89 0.68 0.55 0.50 0.43 0.38 0.36 0.37 0.38 0.37 0.34 0.31 0.29", "LAK, whole hole": "0.00 0.00 0.00 0.00 0.00 0.00 0.00 0.01 0.03 0.09 0.20 0.36 0.53 0.74 0.90 0.87 0.82 0.82 0.83 0.86 1.01 1.18 1.20 1.21 1.06 0.80 0.63 0.57 0.52 0.47 0.39 0.33 0.31 0.28 0.27 0.28 0.29 0.29 0.29 0.28 0.26"}, "peaks_in_eV_(and_Mb)": {"r²SCAN, whole hole": "535.0 (0.90), 539.4 (1.24)", "r²SCAN, half a hole": "535.8 (0.90), 539.9 (1.39)", "LAK, whole hole": "535.1 (0.91), 539.4 (1.22)"}, "edge_eV": {"r²SCAN, whole hole": 533.07, "r²SCAN, half a hole": 532.96, "LAK, whole hole": 533.17}, "mean_energy_eV": {"r²SCAN, whole hole": 539.11, "r²SCAN, half a hole": 539.68, "LAK, whole hole": 539.15}}, "change_from_the_perfect_film_eV": {"edge": {"r²SCAN, whole hole": 1.67, "r²SCAN, half a hole": 1.83, "LAK, whole hole": 1.83}, "mean energy": {"r²SCAN, whole hole": 0.78, "r²SCAN, half a hole": 1.14, "LAK, whole hole": 0.83}}, "run_times": ["r²SCAN ground state, with core levels and field gradients, in VASP, 2 runs (162 to 163 atoms): 650 to 1,143 s each on 16 vCPUs (AMD EPYC).", "r²SCAN single point with a core hole, and its absorption at that density, in VASP, 2 runs (162 to 163 atoms): 1,782 to 2,506 s each on 16 vCPUs (AMD EPYC).", "r²SCAN single point with half a core hole, and its absorption at that density, in VASP, 2 runs (162 to 163 atoms): 2,709 to 2,863 s each on 16 vCPUs (AMD EPYC).", "LAK single point with a core hole, and its absorption at that density, in VASP, 2 runs (162 to 163 atoms): 2,790 to 2,997 s each on 16 vCPUs (AMD EPYC).", "LAK ground state, with core levels and field gradients, in VASP, 2 runs (162 to 163 atoms): 929 to 1,076 s each on 16 vCPUs (AMD EPYC)."]}